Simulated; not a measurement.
{"formula": "Ag5GaAl", "space_group": "Cmcm", "property": "orbital make-up of the electronic states", "method": {"name": "r²SCAN, with Löwdin's projections of the states", "program": "our DFT code", "known_error": "In our tests on 61 crystals, our DFT code and VASP agreed within 0.05 eV on a centre and 1 point on a share nine times in ten, but another choice of orbitals often changes a share by 10 to 60% of itself, and typically moves a centre by 0.1 eV, or by 0.3 for an early metal's d and 0.7 for a metal's p."}, "notes": ["Our DFT code projects the states on free atoms' orbitals, made orthogonal by Löwdin's method, and our own script averages over energy, so counts and shares are approximate.", "A shell's centre is the mean energy of the middle 80% of its filled states, over all its element's atoms, and its marks are the means around their 10% and 90% points. Its count includes its share of the bonds, so a formally empty shell has one too.", "Energies are from the Fermi level, and states are counted down to −12 eV, or −17 for Ga 4s, Ga 4p and Al 3p. A shell may have gaps between its marks, so its centre is a mean and needn't be a level. Weight in a distant band can pull a mark far out, and the centre too.", "Densities of states are of both spins, and are converged to about 5%, except beside narrow peaks and in dips. Those at the Fermi level are averaged over about 0.1 eV, so beside a steep edge they take in its tail.", "The rest of the states lies in shells that aren't named, such as most elements' outer s, or in no orbital, as between the atoms. Most metals' empty p shells aren't projected on, so their neighbours' counts and shares take in part of that weight."], "values": {"filled_shells": {"Ag 4d": {"electrons_per_atom": 9.8, "centre_eV": -5.26, "lower_mark_eV": -6.5, "upper_mark_eV": -4.0}, "Ga 4s": {"electrons_per_atom": 1.5, "centre_eV": -6.44, "lower_mark_eV": -8.8, "upper_mark_eV": -1.6}, "Ga 4p": {"electrons_per_atom": 2.5, "centre_eV": -3.19, "lower_mark_eV": -6.7, "upper_mark_eV": -0.5}, "Al 3p": {"electrons_per_atom": 2.6, "centre_eV": -3.39, "lower_mark_eV": -6.9, "upper_mark_eV": -0.6}}, "states_at_the_fermi_level_per_eV_per_atom": 0.24, "mean_states_per_eV_per_atom_in_ranges_from_the_fermi_level": {"−1.5 to 0 eV": 0.3, "−0.3 to 0 eV": 0.26, "0 to 0.3 eV": 0.21, "0 to 1.5 eV": 0.24}, "shares_at_the_fermi_level_percent": {"Ga 4p": 30, "Al 3p": 22, "Ag 4d": 13, "Ga 4s": 5, "the rest": 30}, "states_at_the_fermi_level_per_eV_per_atom_of_its_element": {"Ag 4d": 0.045, "Ga 4s": 0.082, "Ga 4p": 0.5, "Al 3p": 0.37}}, "structure": {"cell": {"a": 7.487, "b": 5.937, "c": 10.909}, "sites": [["Ag", "4c", 0, 0.053, 0.25], ["Ag", "16h", 0.1995, 0.3601, 0.1098], ["Ga", "4c", 0, 0.6313, 0.25], ["Al", "4a", 0, 0, 0]], "relaxed_in": "r²SCAN", "starting_structure": "a calculated one from the Alexandria database"}, "ground_state": {"method": "r²SCAN", "program": "our DFT code", "energy_above_hull_meV_per_atom": 57, "magnetic_order": "none"}, "notes_on_the_results": {"notes": ["Within 1.5 eV of the Fermi level the density of states, per eV and atom and averaged over about 0.1 eV, is highest (0.32) at −1.30 eV. Within 1.5 eV of the Fermi level it is lowest (0.20) at +0.20 eV."]}, "run_times": {"this_property": ["Our DFT code, r²SCAN single point with density of states (14 atoms, 256 k-points, 1,176-point k-mesh for the density of states): 93 s on 16 vCPUs (Intel Xeon)."]}}